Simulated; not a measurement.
{"formula": "Ba4In2Te2Se5", "space_group": "P4/mbm", "property": "point defect", "of": {"defect": "Se vacancy", "site": ["Se", "2a", 0, 0, 0]}, "method": {"name": "r²SCAN+rVV10 supercell at one k-point, searched from several starting structures in PBEsol, corrected for its size, and set against HSE06's band edges", "program": "VASP 6.6.1, with our DFT code for the band edges and the permittivity, and pydefect 0.10.1 for the correction", "known_error": "Seven anion vacancies' levels were 0.6 eV from measured ones on average; formation energies were 0.5 eV off for Schottky and Frenkel pairs, nearly all in halides, and a like calculation of neutral oxygen vacancies was 0.8 eV off."}, "notes": ["The remaining notes are on the crystal's structure and ground state.", "The gap in r²SCAN+rVV10 is typically 20 to 30% too narrow, by our tests.", "With spin–orbit coupling a gap in r²SCAN+rVV10 is usually too narrow, so it needn't be nearer the real one than the gap without."], "caution": "Some of these results are doubtful; see the notes after them.", "structure": {"cell": {"a": 8.605, "c": 11.338}, "sites": [["Ba", "4e", 0, 0, 0.2867], ["Ba", "4g", 0.155, 0.655, 0], ["In", "4f", 0, 0.5, 0.345], ["Te", "4h", 0.1815, 0.6815, 0.5], ["Se", "2a", 0, 0, 0], ["Se", "8k", 0.3408, 0.8408, 0.1977]], "relaxed_in": "r²SCAN+rVV10", "starting_structure": "a calculated one from the Materials Project"}, "values": {"host_band_gap_eV": 2.67, "stable_charges": null, "transition_levels": [{"charges": "+2/+1", "above_valence_band_eV": null, "below_conduction_band_eV": null}, {"charges": "+1/0", "above_valence_band_eV": null, "below_conduction_band_eV": null}], "formation_energy_with_fermi_level_at_valence_band_top_eV": {"+2": -1.6, "+1": null, "0": 2.26}, "formation_energy_with_fermi_level_in_mid_gap_eV": null, "growth_for_these_energies": {"favours_the_defect": "most", "chemical_potentials_from_elements_at_0_K_eV": {"Se": -1.47}, "in_equilibrium_with": ["elemental In", "solid BaSe from the Materials Project", "solid BaTe from the Materials Project"]}, "opposite_growth": {"chemical_potentials_from_elements_at_0_K_eV": {"Se": -0.4}, "in_equilibrium_with": ["elemental Te", "solid BaSe from the Materials Project", "solid Ba₂In₂Se₅ from the Materials Project"], "adds_to_formation_energy_eV": 1.06}, "unpaired_electrons": {"+2": 0, "+1": 1, "0": 0}}, "ground_state": {"method": "r²SCAN+rVV10", "program": "our DFT code", "energy_above_hull_meV_per_atom": 0, "magnetic_order": "none"}, "notes_on_the_results": {"notes": ["Charges from +2 to 0 were calculated, in a supercell of 52 atoms whose images lie 12.2 Å apart. There, at one mean-value k-point, away from Γ, VASP relaxed eight defect structures with PBEsol, and then, with r²SCAN+rVV10, the best at each charge that the defect held. A relaxation stops, often at its first step in the second functional, once it is predicted to gain under 4 meV more in the first or 8 meV in the second, and that gain is counted. One that runs out of steps may have up to 50 meV left. The size correction (after Kumagai and Oba) uses a static permittivity of 13.3 to 14.2 by axis. Of two sites it is on the one that is lowest at a charge of +2, by 1.08 eV in PBEsol. Its other charges were started only there, and on another site its levels may differ.", "Aligned by the mean electrostatic potential, HSE06's valence-band top lies 0.30 eV below r²SCAN+rVV10's, and its conduction-band bottom 0.19 eV above r²SCAN+rVV10's, whose gap is 2.17 eV with the supercell's settings. These values leave out spin–orbit coupling, which narrows the ground state's gap by 0.14 eV. Unless it is said below, a deep level stays put while those edges move, so its depth changes by that edge's shift.", "At a charge of +2, its 6 nearest Ba (at first 3.25 Å away) move by 0.1 to 0.4 Å outwards, and its 8 nearest Se (at first 3.94 Å away) move about 0.2 Å inwards. At a charge of 0, one Se atom nearby moves 1.1 Å, to lie between two empty sites, and then has 1 In at 2.80 Å and 4 Ba at 2.96 to 3.82 Å. At a charge of +1 the defect has the localised electron. 34% of its orbital is on one In, with 25% in all on two Te and 18% in all on two Se nearby. The In's 2 bonds to Se, of 2.57 Å, lengthen by 0.10 Å, and its 2 bonds to Te, of 2.83 Å, lengthen by between 0.14 and 0.19 Å.", "The following capture's numbers are only for information, and aren't settled, since the energy of one of its two charges isn't. At a charge of +1 the defect can capture a hole from the valence-band top, which frees 1.84 eV. The atoms then move, by 4.7 amu^½ Å in mass-weighted distance, and give 0.50 eV to phonons, so the emission peaks at 1.34 eV. Of that relaxation, 0.11 eV is the correction for the cell's size, mostly for the ions' polarisation beyond it. The motion and its forces are only those within the cell. By the forces that set off that motion, the phonons' mean energy is 16 meV, and so the Huang–Rhys factor is 31. That makes the band 0.21 eV wide at half its height in the cold, and 0.38 eV at 300 K. The two states' parabolas cross 0.91 eV up, which is the classical barrier to capture without light. Any error in HSE06's gap passes into these energies.", "No run was made at a negative charge, since the search stops where PBEsol shows no level of the defect's own for more electrons, so such a state isn't ruled out.", "At a charge of +1 the electron is loosely trapped. In our tests such ones came out up to 1.1 eV deeper than in HSE06, so that charge's energy and levels aren't settled. That charge may be the lowest in mid-gap, so the energy there isn't settled. With the Fermi level at the conduction-band bottom, Te on Se's site and a distant vacancy of Te together cost 2.5 eV less, so there this vacancy may turn into such a pair. A separate search, for the crystal's doping limits, found this defect lower, with a formation energy at the valence-band top of 5.83 eV at a charge of −2, though perhaps on another site. So a stable charge or a level may be missing or wrong here.", "These numbers aren't settled, and are only for information. The charges that came out stable are +2, +1 and 0. With the Fermi level at the valence-band top, the formation energy came out at 0.23 eV at a charge of +1. A localised carrier's energy is from an orbital of the distorted cell without it, and moves with its band edge from r²SCAN to HSE06. Counted from the valence-band top, the runs put the level (+2/+1) at 1.84 eV and the level (+1/0) at 2.02 eV. In mid-gap the formation energy came out at 1.06 eV.", "With the Fermi level less than 0.80 eV above the valence-band top its energy is below zero, so it would form until it had pushed the Fermi level back.", "Only the nearest neighbours are listed, so longer bonds may be left out. HSE06 often makes so wide a gap too narrow, by a few tenths of an eV or, in the widest, by over 2 eV, so levels may lie further from one edge or both than is given, and one just inside the true gap may be missed. The edges' error also passes into the formation energies of charged states, and of those with a shallow or localised carrier.", "The remaining notes are on the crystal's structure and ground state.", "The ground state's band edges weren't searched for again with spin–orbit coupling, so its gap with that may be too wide."]}, "run_times": {"this_property": ["Our DFT code, r²SCAN single point, 2 runs (26 atoms): 15 s (18 k-points) and 37 s (54 k-points) on 4 vCPUs (Intel Xeon 6975P-C).", "Our DFT code, r²SCAN single point with band energies, 3 runs (26 atoms, 18 k-points): from 27 s (bands at 4 k-points) to 97 s (bands at 16 k-points) on 4 vCPUs, summing to 2.8 min.", "Our DFT code, r²SCAN single point with band energies (26 atoms, 18 k-points, bands at 25 k-points): 4 s on one H100 GPU.", "Our DFT code, HSE06 single point with band energies (26 atoms, 18 k-points, bands at 3 k-points): 3.9 min on 32 vCPUs (AMD EPYC).", "Our DFT code, r²SCAN single point with band energies (26 atoms, 32 k-points, bands at 4 k-points): 33 s on 4 vCPUs (Intel Xeon 6975P-C).", "Our DFT code, r²SCAN DFPT Γ-point phonons, permittivity and Born charges with their ground state (26 atoms, 36 k-points, further k-points of its own for the field's response): 2.1 min on 16 vCPUs (AMD EPYC).", "pydefect, finite-size charge corrections, 11 runs: 2 to 3 s each on 4 vCPUs, summing to 27 s.", "Its runs, timed or not, include those on the perfect crystal, and any on an element, but not those behind its hull of competing phases."]}}